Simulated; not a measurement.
{"formula": "Ti4Co3Ni", "space_group": "R-3m", "property": "relaxed structure and formation energy", "method": {"name": "r²SCAN", "program": "dft", "known_error": "On magnetic metals in our tests, it missed measured formation enthalpies by 0.08 eV per atom and volumes by 2% on average. Its competing phases and elements may have used any of our builds. Put on one zero, their energies agreed within 0.13 meV per atom in nine of ten, but about one magnetic run in fifty ended in another state."}, "notes": ["A learned potential took the relaxation's first steps, and DFT finished it. No distortion of lower symmetry was looked for, except any that an order of spins or orbitals brings, so the crystal may be unstable against one.", "The hull is built from a list of measured and predicted phases of these elements, in the same method. Most of those were relaxed by a learned potential and then loosely by DFT, which in a few left the potential's cell as it was.", "In our tests the cohesive energies of 22 transition metals missed by 0.4 eV per atom on average, and a compound carries its elements' errors in proportion.", "The states at the Fermi level are averaged over about 0.1 eV.", "A label such as Ti1 counts that element's sites, in the structure's order.", "The formation energy is relative to ω-Ti (lower in r²SCAN than its usual form), ferromagnetic fcc Co (lower in r²SCAN than its usual form) and ferromagnetic fcc Ni.", "Our list of phases has no other structure of this formula, so none was compared.", "r²SCAN puts the magnetic metals Cr, Fe and Co too low in energy beside many of their compounds, so one that has been made can seem unstable, most of all where that element is among its competing phases. In our tests, the formation energies of CoSb, Co₂P, Zr₂Co, HfCo₂, FeGe, FeSi and Cr₃Si lay about 0.1 to 0.2 eV per atom above measured ones, but those of Pt's alloys with Cr or Fe (CrPt₃, FePt, FePt₃ and Fe₃Pt) lay about as far below.", "r²SCAN can give a metal moments that are too large, or that the real one lacks, and can choose the wrong order."], "values": {"formation_energy_eV_per_atom": -0.381, "energy_above_hull_meV_per_atom": 25, "cohesive_energy_eV_per_atom": 5.08, "band_gap_eV": 0.0, "states_at_fermi_level_per_eV_per_atom": 0.61, "unenhanced_sommerfeld_coefficient_mJ_per_K2_per_mol_of_atoms": 1.44, "density_g_per_cm3": 6.62, "volume_Å3_per_atom": 13.39, "magnetic_order": "ferrimagnetic", "kind_of_order_is_decided_in_this_method": true, "net_moment_μB_per_formula_unit": 1.24, "dimensions_of_bonding": 3, "is_polar": false, "nearest_neighbours_Å": {"Ti–Co": 2.58, "Ti–Ni": 2.59}, "neighbours": {"Ti1": "5 Co (2 at 2.58 and 3 at 2.59 Å), 3 Ni at 2.59 Å and 6 Ti (3 at 2.99 and 3 at 3.00 Å)", "Ti2": "1 Ni at 2.59 Å, 7 Co (3 at 2.59 and 4 at 2.60 Å) and 6 Ti at 2.99 Å", "Co1": "8 Ti (2 at 2.58 and 6 at 2.59 Å) and 6 Co at 3.00 Å", "Co2": "8 Ti (1 at 2.58, 3 at 2.59 and 4 at 2.60 Å), 3 Ni at 2.98 Å and 3 Co at 3.00 Å", "Ni": "8 Ti at 2.59 Å and 6 Co at 2.98 Å"}, "lowest_mixture_of_other_formulas": [{"formula": "TiCo", "space_group": "Pm-3m", "share_of_atoms": 0.75, "formation_energy_eV_per_atom": -0.408, "structure_is_from": "the Materials Project"}, {"formula": "TiNi", "space_group": "Cmcm", "share_of_atoms": 0.25, "formation_energy_eV_per_atom": -0.4, "structure_is_from": "the Materials Project"}], "energy_above_that_mixture_meV_per_atom": 25}, "structure": {"cell": {"a": 4.233, "c": 20.719}, "sites": [["Ti", "6c", 0, 0, 0.1247], ["Ti", "6c", 0, 0, 0.375], ["Co", "3a", 0, 0, 0], ["Co", "6c", 0, 0, 0.2494], ["Ni", "3b", 0, 0, 0.5]], "relaxed_in": "r²SCAN", "before_relaxation": {"source": "a calculated one from the Alexandria database", "space_group": "R-3m", "cell": {"a": 4.224, "c": 20.656}, "sites": [["Ti", "6c", 0, 0, 0.1244], ["Ti", "6c", 0, 0, 0.3745], ["Co", "3a", 0, 0, 0], ["Co", "6c", 0, 0, 0.2505], ["Ni", "3b", 0, 0, 0.5]]}}, "notes_on_the_results": {"notes": ["The relaxed crystal is itself among the listed phases, one from Alexandria."]}, "run_times": {"relaxation_and_ground_state": ["The learned potential PET-OMat, first guess at the structure, which DFT may not use (8 atoms): 9 s on 4 vCPUs (AMD EPYC).", "r²SCAN single point, 11 runs (8 atoms): from 10 s (500 k-points, light settings) to 29 s (864 k-points, spin-polarised) on 4 vCPUs (AMD EPYC), summing to 3.1 min.", "r²SCAN single point, 5 runs (16 atoms, spin-polarised, light settings): from 10 s (256 k-points) to 47 s (250 k-points) on 16 vCPUs, summing to 1.9 min.", "r²SCAN relaxation (8 atoms, 392 k-points, spin-polarised, 6 steps): 69 s on 16 vCPUs (AMD EPYC).", "r²SCAN single point with band energies (8 atoms, 864 k-points, bands at 213 k-points, spin-polarised): 15 s on 16 vCPUs (AMD EPYC).", "Together these used 67 vCPU-minutes."]}}